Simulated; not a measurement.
{"formula": "Na3NpO4(OH)2", "space_group": "Fdd2", "property": "piezoelectric response", "method": {"name": "r²SCAN, from the Berry phases and stresses of strained cells, the Born charges and the vibrations at Γ, at 0 K", "program": "dft", "known_error": "In our tests of r²SCAN on three crystals like wurtzite, d₃₃ was 2 to 20% from the measured one, and a soft crystal's coefficients, or those whose electrons' and atoms' parts largely cancel, can be much further off."}, "notes": ["The H nuclei's zero-point motion is left out, and can change the response greatly where a hydrogen bond is short or a group of atoms turns easily.", "The coefficients are the independent ones of one domain, in Voigt's notation, with x along a and y in the plane of a and b. e is for a held strain, and d for a free crystal. Both change sign in the inverted crystal.", "The values leave out spin–orbit coupling.", "The remaining notes are on the crystal's structure and ground state.", "Where empty 5f levels set the gap, that in r²SCAN can be far narrower than a hybrid functional's, and we haven't tested it against measurement.", "With spin–orbit coupling a gap in r²SCAN is usually too narrow, so it needn't be nearer the real one than the gap without."], "caution": "Some of these results are doubtful; see the notes after them.", "structure": {"cell": {"a": 5.927, "b": 20.072, "c": 10.211}, "sites": [["Na", "8a", 0, 0, 0], ["Na", "16b", 0.0042, 0.0911, 0.3422], ["Np", "8a", 0, 0, 0.6656], ["O", "16b", 0.0579, 0.3205, 0.402], ["O", "16b", 0.1054, 0.3027, 0.7851], ["O", "16b", 0.1094, 0.3022, 0.0482], ["H", "16b", 0.0065, 0.3624, 0.3651]], "relaxed_in": "r²SCAN", "starting_structure": "a measured one from the Crystallography Open Database"}, "values": {"largest_longitudinal_e_C_per_m2": null, "largest_longitudinal_d_pC_per_N": null, "largest_shear_d_pC_per_N": null, "size_of_hydrostatic_d_pC_per_N": null, "largest_longitudinal_g_mV_m_per_N": null, "largest_thickness_coupling_k2_percent": null, "largest_shear_thickness_coupling_k2_percent": null, "largest_clamped_film_e31f_C_per_m2": null, "largest_harvesting_figure_GPa": null, "e_C_per_m2": null, "d_pC_per_N": null}, "ground_state": {"method": "r²SCAN", "program": "dft", "energy_above_hull_meV_per_atom": 5, "magnetic_order": "none"}, "notes_on_the_results": {"notes": ["The numbers that follow are only as calculated, and are too unsure to count as results. A small error in the forces would change the coefficients e by more than a quarter, mostly through the vibration at 29 cm⁻¹. That vibration's kinetic energy is 57% Np, 25% O and 18% Na.", "Piezoelectric stress coefficients, with x along a and y in the plane of a and b: e₁₅ = −0.15, e₂₄ = −0.54, e₃₁ = −0.03, e₃₂ = 0.14 and e₃₃ = 0.03 C/m². Strain coefficients, for a free crystal, as calculated but too unsure to count: d₁₅ = −9.0, d₂₄ = −52.0, d₃₁ = −1.6, d₃₂ = 2.2 and d₃₃ = 0.4 pC/N.", "Elastic constants, with the atoms free and no field: C₁₁ = 56.2, C₁₂ = 18.0, C₁₃ = 40.4, C₂₂ = 70.7, C₂₃ = 28.3, C₃₃ = 83.8, C₄₄ = 10.4, C₅₅ = 16.4 and C₆₆ = 12.4 GPa.", "The longitudinal e is largest in size along (x, y, z) = (0.00, 0.82, 0.57), at −0.35 C/m². Of that, +0.01 comes from the electrons with the atoms held, and −0.36 from the atoms' shifts, to which the vibration at 29 cm⁻¹ (57% Np, 25% O and 18% Na, by kinetic energy) gives −0.30.", "The coupling k² of a plate's longitudinal thickness vibration is too unsure to count as a result, since a strain or a vibration is so soft that a small error in its stiffness would change it by more than a quarter. A shear thickness vibration's k² is too unsure to count as a result, since a small error in the forces would change it by more than a quarter.", "A clamped film's transverse coefficient e₃₁,f is too unsure to count as a result, since a small error in the forces would change it by more than a quarter.", "The strain coefficients d are too unsure to count one by one, since together they would change by more than a quarter with C₁₁, C₂₂, … C₆₆ each 1 GPa stiffer and the vibrations stiffer by their likely error. Most of that change comes from the vibrations, the lowest of which is at 29 cm⁻¹. So stiffened, the largest longitudinal d would be 9.1 pC/N, a plate's largest voltage coefficient g would be 101 mV m/N and the largest shear coefficient would be 26.0 pC/N. The hydrostatic coefficient is left out. We give no slope with pressure for a crystal with Np. For a field along the polar axis, in whichever sense gives the larger result, the least of the three principal strain coefficients is −1.6 pC/N.", "Those oversensitive figures came out as follows: the longitudinal k² 1.9%, the shear k² 17.1%, e₃₁,f 0.81 C/m², e₃₁,f²/ε 5.2 GPa, the largest longitudinal d 19.1 pC/N, a plate's largest g 161.1 mV m/N and the largest shear coefficient 52.0 pC/N."]}, "run_times": {"this_property": ["r²SCAN DFPT Γ-point phonons, permittivity and Born charges with their ground state (24 atoms, 48 k-points, 96-point k-mesh for the field's response in a reduced basis): 11 min on 16 vCPUs (AMD EPYC).", "r²SCAN single point with Berry-phase polarisation, 7 runs (24 atoms, 6×6×6 k-mesh): 38 s to 2.3 min each on 16 vCPUs, summing to 11 min.", "Together these used 5.9 vCPU-hours."]}}